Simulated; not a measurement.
{"formula": "K2Te2O5", "space_group": "P2_1/c", "property": "spin–orbit splittings at the band edges", "method": {"name": "r²SCAN with spin–orbit coupling", "program": "dft", "known_error": "In our tests on 11 semiconductors with no atom heavier than tellurium, r²SCAN's split-off energies were typically 5% under the measured ones (in Carrier and Wei, arXiv:cond-mat/0403409), while its gaps are usually too narrow, and its spin splittings have had only one test against measurement (Sakano et al., arXiv:1205.3005)."}, "notes": ["The bands, and so the gap, were made self-consistent with spin–orbit coupling, with no atom moved.", "The crystal has an inversion, which with time reversal keeps every level twofold, so no band's spins are split.", "Coordinates of k are in the reciprocal axes of the conventional cell.", "The remaining notes are on the crystal's structure and ground state.", "The gap in r²SCAN is typically 20 to 30% too narrow, by our tests."], "structure": {"cell": {"a": 7.749, "b": 15.253, "c": 5.489, "beta": 94.09}, "sites": [["K", "4e", 0.1188, 0.1814, 0.2363], ["K", "4e", 0.3726, 0.0675, 0.7667], ["Te", "4e", 0.1204, 0.5627, 0.7515], ["Te", "4e", 0.4165, 0.6835, 0.1956], ["O", "4e", 0.0519, 0.146, 0.7264], ["O", "4e", 0.1439, 0.5614, 0.4169], ["O", "4e", 0.3173, 0.6358, 0.8382], ["O", "4e", 0.4335, 0.0904, 0.267], ["O", "4e", 0.4445, 0.2448, 1.0019]], "relaxed_in": "r²SCAN", "starting_structure": "a calculated one from the Materials Project"}, "values": {"r²SCAN_gap_without_the_coupling_eV": 3.85, "r²SCAN_gap_with_the_coupling_eV": 3.83, "valence_top_at": "near k = (0.23, 0, −0.26)", "conduction_bottom_at": "near k = (0.29, 0, 0.41)", "valence_spin_splitting_meV": 0, "valence_spin_splitting_coefficient_α_eV_Å": 0, "conduction_spin_splitting_meV": 0, "conduction_spin_splitting_coefficient_α_eV_Å": 0}, "ground_state": {"method": "r²SCAN", "program": "dft", "energy_above_hull_meV_per_atom": 0, "magnetic_order": "none"}, "notes_on_the_results": {"notes": ["Without the coupling, neither edge is a threefold level that lies clear of the other bands, so no split-off energy is given."]}, "run_times": {"this_property": ["r²SCAN+SOC single point with band energies (36 atoms, 18 k-points, with a search for the band edges over many further k-points): 50 s on 16 vCPUs (AMD EPYC)."]}}